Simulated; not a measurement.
{"series": "recombinative desorption, as the reaction changes (crystal: Si; face: (001)-2×1; cover of the other sites: H; site: neighbouring atoms of two dimers in one row; strain: strained by +1.5% in its plane)", "what_changes": "the reaction", "about": "These values are gathered from the members' own records, and the series may have further members that aren't given here. A pair of members is compared in the methods that have both. The methods disagree on it if two put it in opposite orders, each by more than any stated margin, and it's otherwise too close to tell if one is within that margin. Signs are counted likewise. A percentage is null where the mean size is within the margin. Agreement between methods doesn't show that they're right.", "quantities": [{"quantity": "the barrier from the lowest earlier minimum on the surface to the saddle, in eV", "methods_and_checks": ["Plane-wave PAW DFT on slabs in the DFT code, with no zero-point terms. A learned potential proposed the structures, r²SCAN+rVV10 converged them, and any other method is a single point on those. This sort of step missed our check against measurements. Against 6 measured barriers to the desorption of H₂ from Si, Ge and diamond, and of HCl and HBr from Ge, with zero-point terms added and the lowest of our mechanisms for each, r²SCAN+rVV10 was off by 0.33 eV on average (15% of their mean size), and too high in 4. On the same structures the error was 0.34 eV (15%) in HSE06-D3(BJ), 0.43 eV (19%) in rev-vdW-DF2, 0.49 eV (21%) in RPBE. Of 8 differences over 0.3 eV between those cases, r²SCAN+rVV10 had the right sign in 8, and was off by 0.63 eV (39%) on average. Most of the references rest on desorption peaks with an assumed prefactor, and are uncertain by about 15%. The largest misses, on diamond, are each for one mechanism. RPBE has no dispersion term, so can put a state that dispersion binds, as it does a large adsorbed molecule, far too high. The methods' agreement is therefore also counted without it."], "members": [{"member": "Cl* + H* → HCl(g), at neighbouring atoms of two dimers in one row (Si–Cl and Si–H)", "note": "Its own record lists a doubt.", "r²SCAN+rVV10": 2.98, "HSE06-D3(BJ)": 2.95, "rev-vdW-DF2": 2.74, "RPBE": 2.7}, {"member": "H* + H* → H₂(g), at neighbouring atoms of two dimers in one row (Si–H and Si–H)", "r²SCAN+rVV10": 2.34, "HSE06-D3(BJ)": 2.32, "rev-vdW-DF2": 2.09, "RPBE": 2.13, "ωB97M-V": 2.86}], "agreement": {"margin": 0.03, "all methods but RPBE": {"on_each_member's_sign": {"agree": 2, "disagree": 0}, "on_each_pair's_order": {"agree": 1, "disagree": 0}}, "all methods": {"on_each_member's_sign": {"agree": 2, "disagree": 0}, "on_each_pair's_order": {"agree": 1, "disagree": 0}}, "HSE06-D3(BJ) against r²SCAN+rVV10": {"on_each_member's_sign": {"agree": 2, "disagree": 0}, "on_each_pair's_order": {"agree": 1, "disagree": 0}, "mean_difference": -0.025, "mean_absolute_difference_as_percent_of_the_mean_size": 0.9, "mean_absolute_difference_in_changes_between_members_as_percent_of_their_mean_size": 1.6}, "rev-vdW-DF2 against r²SCAN+rVV10": {"on_each_member's_sign": {"agree": 2, "disagree": 0}, "on_each_pair's_order": {"agree": 1, "disagree": 0}, "mean_difference": -0.245, "mean_absolute_difference_as_percent_of_the_mean_size": 9.2, "mean_absolute_difference_in_changes_between_members_as_percent_of_their_mean_size": 1.6}, "RPBE against r²SCAN+rVV10": {"on_each_member's_sign": {"agree": 2, "disagree": 0}, "on_each_pair's_order": {"agree": 1, "disagree": 0}, "mean_difference": -0.245, "mean_absolute_difference_as_percent_of_the_mean_size": 9.2, "mean_absolute_difference_in_changes_between_members_as_percent_of_their_mean_size": 10.9}}}, {"quantity": "the largest rise on the whole way from the reactants to the products, any desorption included, in eV", "methods_and_checks": ["Plane-wave PAW DFT on slabs in the DFT code, with no zero-point terms. A learned potential proposed the structures, r²SCAN+rVV10 converged them, and any other method is a single point on those. This sort of step missed our check against measurements. Against 6 measured barriers to the desorption of H₂ from Si, Ge and diamond, and of HCl and HBr from Ge, with zero-point terms added and the lowest of our mechanisms for each, r²SCAN+rVV10 was off by 0.33 eV on average (15% of their mean size), and too high in 4. On the same structures the error was 0.34 eV (15%) in HSE06-D3(BJ), 0.43 eV (19%) in rev-vdW-DF2, 0.49 eV (21%) in RPBE. Of 8 differences over 0.3 eV between those cases, r²SCAN+rVV10 had the right sign in 8, and was off by 0.63 eV (39%) on average. Most of the references rest on desorption peaks with an assumed prefactor, and are uncertain by about 15%. The largest misses, on diamond, are each for one mechanism. RPBE has no dispersion term, so can put a state that dispersion binds, as it does a large adsorbed molecule, far too high. The methods' agreement is therefore also counted without it."], "members": [{"member": "Cl* + H* → HCl(g), at neighbouring atoms of two dimers in one row (Si–Cl and Si–H)", "note": "Its own record lists a doubt.", "r²SCAN+rVV10": 3.13, "HSE06-D3(BJ)": 3.12, "rev-vdW-DF2": 3.08, "RPBE": 2.83}, {"member": "H* + H* → H₂(g), at neighbouring atoms of two dimers in one row (Si–H and Si–H)", "r²SCAN+rVV10": 2.34, "HSE06-D3(BJ)": 2.32, "rev-vdW-DF2": 2.22, "RPBE": 2.13, "ωB97M-V": 2.86}], "agreement": {"margin": 0.03, "all methods but RPBE": {"on_each_member's_sign": {"agree": 2, "disagree": 0}, "on_each_pair's_order": {"agree": 1, "disagree": 0}}, "all methods": {"on_each_member's_sign": {"agree": 2, "disagree": 0}, "on_each_pair's_order": {"agree": 1, "disagree": 0}}, "HSE06-D3(BJ) against r²SCAN+rVV10": {"on_each_member's_sign": {"agree": 2, "disagree": 0}, "on_each_pair's_order": {"agree": 1, "disagree": 0}, "mean_difference": -0.015, "mean_absolute_difference_as_percent_of_the_mean_size": 0.5, "mean_absolute_difference_in_changes_between_members_as_percent_of_their_mean_size": 1.3}, "rev-vdW-DF2 against r²SCAN+rVV10": {"on_each_member's_sign": {"agree": 2, "disagree": 0}, "on_each_pair's_order": {"agree": 1, "disagree": 0}, "mean_difference": -0.085, "mean_absolute_difference_as_percent_of_the_mean_size": 3.1, "mean_absolute_difference_in_changes_between_members_as_percent_of_their_mean_size": 8.9}, "RPBE against r²SCAN+rVV10": {"on_each_member's_sign": {"agree": 2, "disagree": 0}, "on_each_pair's_order": {"agree": 1, "disagree": 0}, "mean_difference": -0.255, "mean_absolute_difference_as_percent_of_the_mean_size": 9.3, "mean_absolute_difference_in_changes_between_members_as_percent_of_their_mean_size": 11.4}}}, {"quantity": "the reaction energy, in eV", "methods_and_checks": ["Plane-wave PAW DFT on slabs in the DFT code, with no zero-point terms. A learned potential proposed the structures, r²SCAN+rVV10 converged them, and any other method is a single point on those. This sort of step missed our check against measurements. Against 6 measured barriers to the desorption of H₂ from Si, Ge and diamond, and of HCl and HBr from Ge, with zero-point terms added and the lowest of our mechanisms for each, r²SCAN+rVV10 was off by 0.33 eV on average (15% of their mean size), and too high in 4. On the same structures the error was 0.34 eV (15%) in HSE06-D3(BJ), 0.43 eV (19%) in rev-vdW-DF2, 0.49 eV (21%) in RPBE. Of 8 differences over 0.3 eV between those cases, r²SCAN+rVV10 had the right sign in 8, and was off by 0.63 eV (39%) on average. Most of the references rest on desorption peaks with an assumed prefactor, and are uncertain by about 15%. The largest misses, on diamond, are each for one mechanism. RPBE has no dispersion term, so can put a state that dispersion binds, as it does a large adsorbed molecule, far too high. The methods' agreement is therefore also counted without it."], "members": [{"member": "Cl* + H* → HCl(g), at neighbouring atoms of two dimers in one row (Si–Cl and Si–H)", "note": "Its own record lists a doubt.", "r²SCAN+rVV10": 3.13, "HSE06-D3(BJ)": 3.12, "rev-vdW-DF2": 3.08, "RPBE": 2.73}, {"member": "H* + H* → H₂(g), at neighbouring atoms of two dimers in one row (Si–H and Si–H)", "r²SCAN+rVV10": 2.29, "HSE06-D3(BJ)": 2.31, "rev-vdW-DF2": 2.22, "RPBE": 2.07, "ωB97M-V": 2.69}], "agreement": {"margin": 0.03, "all methods but RPBE": {"on_each_member's_sign": {"agree": 2, "disagree": 0}, "on_each_pair's_order": {"agree": 1, "disagree": 0}}, "all methods": {"on_each_member's_sign": {"agree": 2, "disagree": 0}, "on_each_pair's_order": {"agree": 1, "disagree": 0}}, "HSE06-D3(BJ) against r²SCAN+rVV10": {"on_each_member's_sign": {"agree": 2, "disagree": 0}, "on_each_pair's_order": {"agree": 1, "disagree": 0}, "mean_difference": 0.005, "mean_absolute_difference_as_percent_of_the_mean_size": 0.6, "mean_absolute_difference_in_changes_between_members_as_percent_of_their_mean_size": 3.6}, "rev-vdW-DF2 against r²SCAN+rVV10": {"on_each_member's_sign": {"agree": 2, "disagree": 0}, "on_each_pair's_order": {"agree": 1, "disagree": 0}, "mean_difference": -0.06, "mean_absolute_difference_as_percent_of_the_mean_size": 2.2, "mean_absolute_difference_in_changes_between_members_as_percent_of_their_mean_size": 2.4}, "RPBE against r²SCAN+rVV10": {"on_each_member's_sign": {"agree": 2, "disagree": 0}, "on_each_pair's_order": {"agree": 1, "disagree": 0}, "mean_difference": -0.31, "mean_absolute_difference_as_percent_of_the_mean_size": 11.4, "mean_absolute_difference_in_changes_between_members_as_percent_of_their_mean_size": 21.4}}}]}